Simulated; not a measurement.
{"formula": "WOCl4", "space_group": "I4", "property": "relaxed structure and ground state", "method": {"name": "r²SCAN", "program": "dft", "spin_orbit_shift_from": {"band gap": "r²SCAN+SOC", "formation energy": "r²SCAN+SOC"}, "in_general": "The crystal is relaxed with density functional theory in a plane-wave PAW code, using r²SCAN, a meta-GGA functional, with spin. DFT starts from a learned potential's guess (PET-MAD or PET-OMat) where that lies near the starting structure, and from the starting structure too where the guess goes far. A few collinear magnetic orders are tried wherever a moment survives, and the relaxation keeps the starting symmetry unless such an order lowers it. All this is at 0 K, for perfectly ordered crystals, without zero-point energy, spin–orbit coupling, a Hubbard U or long-range dispersion forces."}, "values": {"volume_Å3_per_atom": 25.24, "density_g_per_cm3": 3.75, "formation_energy_eV_per_atom": -1.39, "cohesive_energy_eV_per_atom": 4.06, "band_gap_eV": 2.15, "least_direct_gap_eV": 2.33, "formation_energy_with_spin_orbit_eV_per_atom": -1.381, "band_gap_with_spin_orbit_eV": 2.11, "magnetic_order": "none"}, "structure": {"cell": {"a": 8.777, "c": 3.931}, "sites": [["W", "2a", 0, 0, 0], ["O", "2a", 0, 0, 0.4392], ["Cl", "8c", 0.0658, 0.7495, 0.9231]], "relaxed_in": "r²SCAN", "starting_structure": "a measured one from the Crystallography Open Database", "before_relaxation": {"space_group": "I4", "cell": {"a": 8.48, "c": 3.995}, "sites": [["W", "2a", 0, 0, 0], ["O", "2a", 0, 0, 0.455], ["Cl", "8c", 0.0669, 0.7416, 0.9211]]}}, "measured": ["Measured at an unlisted temperature: a = 8.480 Å and c = 3.995 Å (Hess and Hartung, Zeitschrift für anorganische und allgemeine Chemie 344, 157, 1966; COD 1537407). The relaxed volume is 5.4% larger. In the measured cell, the relaxed fractional coordinates put every atom within 0.07 Å of its measured place."], "notes_on_the_results": {"notes": ["Relaxed WOCl₄: space group I4, 6 atoms in the primitive cell, 25.24 Å³ per atom, 3.75 g/cm³", "Neighbours: W has 2 O at 1.73 and 2.20 Å and 4 Cl at 2.29 Å [WO₂Cl₄ octahedron, uneven bonds, angles 82 to 98°]. O has 2 W at 1.73 and 2.20 Å (180° apart). Cl has 1 W at 2.29 Å. The shortest W–W distance is 3.93 Å.", "The strongest bonds, judged by their lengths, form chains, and the shortest contact between those is Cl–Cl at 3.76 Å.", "Formation energy: −1.390 eV per atom, from bcc W (space group Im-3m), O₂ molecules and Cl₂ molecules.", "Cohesive energy: 4.06 eV per atom, from free atoms. The elements' own are W 7.97, O 2.84, Cl 1.30. The calculated values leave out spin–orbit coupling.", "Magnetism: no moments survive from a start with parallel spins.", "Band gap (r²SCAN): 2.15 eV, indirect, from a point near k = (0.07, 0.8, 0.24) to Γ. The least direct gap is 2.33 eV, at a point near k = (0.09, 0.23, 0.03). Here k is in the reciprocal axes of the conventional cell.", "Band gap in r²SCAN, with spin–orbit coupling: 2.11 eV, against 2.15 eV without it. With it the least direct gap is 2.27 eV.", "In r²SCAN the coupling raises the formation energy by 0.009 eV per atom, to −1.381."]}, "run_times": {"this_calculation": ["r²SCAN single point, 2 runs (6 atoms): 2 s (45 k-points) and 10 s (81 k-points, spin-polarised) on 4 vCPUs (AMD EPYC).", "r²SCAN relaxation (6 atoms, 81 k-points, 10 steps): 38 s on 4 vCPUs (Intel Xeon).", "r²SCAN relaxation (6 atoms, 320 k-points, 2 steps): 4 s on 16 vCPUs (AMD EPYC).", "r²SCAN single point with band energies, 3 runs (6 atoms, 81 k-points): from 4 s (bands at 15 k-points) to 7 s (bands at 80 k-points) on 4 vCPUs (AMD EPYC), summing to 16 s.", "r²SCAN+SOC single point with band energies (6 atoms, 45 k-points, bands at 12 k-points): 11 s on 4 vCPUs (AMD EPYC).", "Together these used 6.2 vCPU-minutes."]}}